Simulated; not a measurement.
{"film": "amorphous TeO₂", "gas": "HF", "bond": "Te–O", "reaction": "Te–O + HF → Te–F + H–O", "method": "Plane-wave PAW DFT in VASP 6.6.1, at Γ, in fixed periodic cells with one molecule and no spin. The learned potential PET-MAD, with D3(BJ), proposed paths from each bond's roomiest sides, chose the bonds that DFT repeats, and chose the optimiser's steps. r²SCAN+rVV10 converged every minimum and saddle on its own forces at 400 eV, and relaxed down both sides of each saddle. Vibrations, and the energies that an outcome or a doubt quotes, are also at those settings. The other energies are single points at those structures, at 600 eV and with harder PAW datasets for most non-metals, in r²SCAN+rVV10, r²SCAN, rev-vdW-DF2 and PBE0-D3(BJ), of which the last three may prefer other structures. The top and the products were also tried as a triplet and with opposed spins, in r²SCAN+rVV10.", "cells": "The film is modelled by 6 periodic cells, with no surface, which were chosen from 8 for a low energy and a wide gap. First the learned potential PET-MAD-S 1.6 quenched them from the melt at a median of about 50 K/ps, with springs to keep hot anions from pairing. r²SCAN, in an earlier build of our DFT code, then aged each by keeping whichever of over 100 local disturbances lowered it, and r²SCAN+rVV10 relaxed it to zero stress. This record uses 2 of them, with their atoms relaxed again in VASP.", "atoms_in_a_cell": {"O": 68, "Te": 34}, "check_against_measurements": "These reactions missed our check against the literature, which is thin, and covers only H₂O and H₂ at Si–O, Ge–O, Si–Si and Si–N. With zero-point energies, r²SCAN+rVV10's lowest energies of reaction were 0.5 to 1.6 eV under four measured enthalpies, in silica, a sodium silicate and amorphous silicon, with one sign right. That mean error of 1.1 eV, or 530% of their size, misses both our first mark of 35% and the looser 0.3 eV that replaced it. Looking afterwards, we found each measured value between our lowest and typical ones, so these quickly made cells' most strained bonds are probably weaker than those that such measurements see. Only two of three measured orders were right, as H₂ came out harder to free from silicon than from its nitride. Two barriers met their mark of 25% on average, which says little: H₂'s release from silicon was 36% too high, and SiO₂'s typical barrier for H₂O matched a value that a model only extrapolates from the growth of cracks.", "known_errors": "In 14 such reactions of small molecules, all four functionals put the top too low against CCSD(T), by 0.16 to 0.23 eV on average (12 to 18%). So their agreement doesn't bound the error, and a rate may be 10³ to 10⁴ times too high at 25 °C, though tunnelling would raise the true one. Their energies of reaction were 0.03 to 0.05 eV off (4 to 8%). At 26 bonds in films, none of them a sulphide or selenide, our second DFT code agreed in r²SCAN+rVV10 to about 0.01 eV (1 to 2%). So did a 2×2×2 mesh, but for In₂O₃ and silicon's Si–Si, where it was 0.05 to 0.08 eV higher (3 to 13%). The search can miss the molecule's lowest pose near a bond, which leaves a barrier too low. The rest is by the learned potential. In a cell twice as wide, tops moved by 0.05 eV on average (3%) and products by 0.08 eV (13%), mostly down. The choice of random bonds leaves a typical value unsure by about 0.2 eV (11% of a top, and 27% of an energy of reaction), and a lowest value depends on these cells' few most strained bonds. In eight cases of silicon's compounds with no metal, a search with twice the effort moved no lowest or median top or energy of reaction by over 0.07 eV (7% of their mean size).", "definitions": "The molecule H–Y splits across one of the film's bonds M–X, to give M–Y and X–H. Here M is Te, X is O, and Y is the molecule's F. Energies over the free gas include the strain of making room in a cell of fixed volume, which a surface would spare, and which can outweigh the bonds' own energies in a dense film or for a large molecule. The molecule reacts alone, inside the film. A second molecule, a surface, a charge or a radical can lower the barrier greatly. Other reactions, as where H goes to an atom that isn't bonded to M, weren't searched, and may be easier or end lower. These products too may lie lower once they have moved further apart. The top is the path's highest saddle, and the barrier counts from the lowest minimum found before it, which is usually the intact molecule near the bond or bound to M. Its way through the film to that minimum isn't included, and may be the slower step. The potential also proposed other forms of the molecule and of the products near the path's two ends, and the ways between those and the path weren't followed. The energy of reaction is that of the products' lowest form found. Where the film relaxed lower once the gas was taken away, energies count from that. Rates are for one bond, by harmonic transition-state theory, with no tunnelling or back reaction. Only the molecule, M, X and X's own H vibrate, none more softly than 60 cm⁻¹. A prefactor goes with the barrier as given, and so holds the zero-point term. The rate at 1 bar is the rate once there times the chance that a molecule is there, in equilibrium with an ideal gas, and free energies have each gas at 1 bar. The film needn't last at these temperatures.", "search": "The cells have 261 such bonds. The potential searched 16 at random, and 16 more whose tops or products were their cell's lowest in a quicker look at the rest. At the random ones it found products that didn't last at 5, other bonds reacting too or instead at 4, no path at 3, the molecule splitting at another bond first at 3 and the molecule falling apart once it was put there at 1. Those counts aren't DFT's.", "summary_eV": {"the lowest top over the free gas": {"r²SCAN+rVV10": -0.26, "r²SCAN": -0.07, "rev-vdW-DF2": -0.29, "PBE0-D3(BJ)": -0.14, "note": "Of the 7 bonds studied, the molecule splits at another bond first at 6. By the potential, the molecule splits at another bond first at 3 of 16 random bonds, so it may have easier ways to react."}, "the barrier at the bond with the lowest top": {"r²SCAN+rVV10": 0.55, "r²SCAN": 0.56, "rev-vdW-DF2": 0.44, "PBE0-D3(BJ)": 0.61, "note": "Of the 7 bonds studied, the molecule splits at another bond first at 6. By the potential, the molecule splits at another bond first at 3 of 16 random bonds, so it may have easier ways to react."}, "the lowest energy of reaction": {"r²SCAN+rVV10": -1.18, "r²SCAN": -1.01, "rev-vdW-DF2": -0.95, "PBE0-D3(BJ)": -1.1, "note": "M and X stay bonded."}, "a typical top over the free gas": {"note": "Of the 3 typical bonds studied, the molecule splits at another bond first at 3."}, "a typical barrier": {"note": "Of the 3 typical bonds studied, the molecule splits at another bond first at 3."}, "a typical energy of reaction": {"r²SCAN+rVV10": 0.01, "r²SCAN": 0.19, "rev-vdW-DF2": 0.04, "PBE0-D3(BJ)": 0.05, "note": "It's over 3 bonds. The potential found a path of this reaction's own at only 1 of 16 random bonds. M and X stay bonded at 3 of them."}}, "methods_agree_on": {"the sign of the lowest energy of reaction": true, "the sign of a typical energy of reaction": true, "the order of their energies of reaction": true}, "bonds": [{"cell": 1, "atoms_M_and_X": [79, 32], "chosen_for": "a low top", "outcome": "The path has 3 saddles. The barrier counts from another minimum of the molecule's, which lies 0.54 eV under the path's start. With the rest of the film held, the reacting atoms have no unstable vibration at the top, so their softest stands in for it, and any rate is rougher. The products' lowest form is 0.06 eV under the path's own end.", "over_the_free_gas_and_the_bare_film_eV": {"before the top": {"r²SCAN+rVV10": -0.81, "r²SCAN": -0.63, "rev-vdW-DF2": -0.74, "PBE0-D3(BJ)": -0.75}, "top": {"r²SCAN+rVV10": -0.26, "r²SCAN": -0.07, "rev-vdW-DF2": -0.29, "PBE0-D3(BJ)": -0.14}, "products": {"r²SCAN+rVV10": -0.55, "r²SCAN": -0.35, "rev-vdW-DF2": -0.57, "PBE0-D3(BJ)": -0.39}}, "barrier_eV": {"r²SCAN+rVV10": 0.55, "r²SCAN": 0.56, "rev-vdW-DF2": 0.44, "PBE0-D3(BJ)": 0.61}, "r²SCAN+rVV10": {"zero-point_energies_to_add_eV": {"before the top": 0.01, "top": 0.0, "products": 0.08}, "each_step's_start,_saddle_and_end_over_the_path's_start,_at_the_search's_settings,_eV": [[0.0, 0.0, -0.13], [-0.13, -0.1, -0.2], [-0.2, -0.04, -0.2]], "bare_film": {"M's_neighbours_Å": "O 1.89, O 1.89, O 1.99, O 2.21", "X's_neighbours_Å": "Te 1.89, Te 2.05", "angles_at_X_from_M_degrees": [107], "distances_Å": {"M–X": 1.89}, "Bader_charges": {"M": 2.33, "X": -1.14}, "gap_at_Γ_eV": {"r²SCAN+rVV10": 3.0, "PBE0-D3(BJ)": 4.59}}, "before the top": {"distances_Å": {"M–X": 1.89, "M–Y": 2.74, "Y–H": 1.18, "X–H": 3.7}, "Bader_charges": {"M": 2.36, "X": -1.13, "Y": -0.8, "H": 0.69}, "Y's_neighbours_Å": "H 1.18", "gap_at_Γ_eV": {"r²SCAN+rVV10": 2.95, "PBE0-D3(BJ)": 4.55}}, "top": {"distances_Å": {"M–X": 1.97, "M–Y": 3.18, "Y–H": 1.18, "X–H": 1.18}, "Bader_charges": {"M": 2.34, "X": -1.18, "Y": -0.8, "H": 0.68}, "gap_at_Γ_eV": {"r²SCAN+rVV10": 2.9, "PBE0-D3(BJ)": 4.5}}, "products": {"distances_Å": {"M–X": 3.44, "M–Y": 2.01, "Y–H": 2.78, "X–H": 0.98}, "Bader_charges": {"M": 2.43, "X": -1.26, "Y": -0.74, "H": 0.66}, "Y's_neighbours_Å": "Te 2.01", "gap_at_Γ_eV": {"r²SCAN+rVV10": 3.03, "PBE0-D3(BJ)": 4.63}}, "atoms_about_M_at_the_top_Å": "Te(M) 0.00 0.00 0.00; O -0.70 0.87 1.52; O(X) -1.54 -0.17 -1.21; O -0.01 1.83 -0.78; O -1.25 -1.59 0.83; H(H) -1.05 -0.86 -2.03; O 2.28 -0.15 1.88; F(Y) -0.46 -1.66 -2.67; Te -2.93 -1.46 -0.08; O 2.37 -2.04 -1.78; O -3.53 0.01 0.90; O -0.82 0.57 -4.17; Te 1.71 -2.88 -3.29; O 1.78 -1.18 -4.36; Te -2.81 -2.72 -3.72", "rates": {"25 °C": {"log10_prefactor_per_s": 12.8, "log10_rate_once_there_per_s": 3.5, "log10_rate_at_1_bar_per_s": 3.5, "its_range_over_the_methods": [2.6, 5.3], "free_energy_of_reaction_eV": -0.06}, "400 °C": {"log10_prefactor_per_s": 12.8, "log10_rate_once_there_per_s": 8.6, "log10_rate_at_1_bar_per_s": 7.3, "its_range_over_the_methods": [5.9, 7.5], "free_energy_of_reaction_eV": 0.49}, "900 °C": {"log10_prefactor_per_s": 12.8, "log10_rate_once_there_per_s": 10.4, "log10_rate_at_1_bar_per_s": 6.5, "its_range_over_the_methods": [5.7, 6.6], "free_energy_of_reaction_eV": 1.19}}}}, {"cell": 1, "atoms_M_and_X": [82, 25], "chosen_for": "being typical", "outcome": "By the potential, the molecule splits at another bond first, so only these products are given, as DFT relaxed them from the potential's. M and X stay bonded in the products.", "over_the_free_gas_and_the_bare_film_eV": {"products": {"r²SCAN+rVV10": 0.46, "r²SCAN": 0.63, "rev-vdW-DF2": 0.48, "PBE0-D3(BJ)": 0.49}}, "r²SCAN+rVV10": {"zero-point_energies_to_add_eV": {"products": 0.09}, "bare_film": {"M's_neighbours_Å": "O 1.86, O 1.99, O 2.02, O 2.16", "X's_neighbours_Å": "Te 1.96, Te 1.99", "angles_at_X_from_M_degrees": [126], "distances_Å": {"M–X": 1.99}, "Bader_charges": {"M": 2.36, "X": -1.16}, "gap_at_Γ_eV": {"r²SCAN+rVV10": 3.0, "PBE0-D3(BJ)": 4.59}}, "products": {"distances_Å": {"M–X": 1.99, "M–Y": 2.13, "Y–H": 2.15, "X–H": 0.99}, "Bader_charges": {"M": 2.42, "X": -1.21, "Y": -0.76, "H": 0.66}, "Y's_neighbours_Å": "Te 2.13", "other_bonds_changed": {"made": {"O–Te": 1}}, "gap_at_Γ_eV": {"r²SCAN+rVV10": 2.58, "PBE0-D3(BJ)": 4.18}}, "atoms_about_M_in_the_products_Å": "Te(M) 0.00 0.00 0.00; O 1.78 0.40 -0.76; O(X) -0.77 1.52 -1.02; O -0.38 -0.92 -1.80; F(Y) -2.09 -0.24 0.35; O 0.19 1.71 1.29; H(H) -1.66 1.64 -0.60; O 0.24 -2.72 0.23; O -3.33 0.01 -2.19; Te -0.35 4.04 -0.77; O -3.25 2.30 -1.14; Te -2.74 1.64 -2.93; Te -4.67 0.13 0.79; O -1.33 3.98 -2.33; O -4.39 -1.46 1.75", "rates": {"25 °C": {"free_energy_of_reaction_eV": 0.95}, "400 °C": {"free_energy_of_reaction_eV": 1.47}, "900 °C": {"free_energy_of_reaction_eV": 2.15}}}}, {"cell": 1, "atoms_M_and_X": [86, 60], "chosen_for": "a low top", "outcome": "By DFT, the molecule splits at another bond first, so only these products are given, as DFT relaxed them from the potential's.", "over_the_free_gas_and_the_bare_film_eV": {"products": {"r²SCAN+rVV10": -0.4, "r²SCAN": -0.23, "rev-vdW-DF2": -0.32, "PBE0-D3(BJ)": -0.4}}, "r²SCAN+rVV10": {"zero-point_energies_to_add_eV": {"products": 0.06}, "bare_film": {"M's_neighbours_Å": "O 1.86, O 1.94, O 1.96, O 2.22", "X's_neighbours_Å": "Te 1.89, Te 2.22", "angles_at_X_from_M_degrees": [132], "distances_Å": {"M–X": 2.22}, "Bader_charges": {"M": 2.29, "X": -1.19}, "gap_at_Γ_eV": {"r²SCAN+rVV10": 3.0, "PBE0-D3(BJ)": 4.59}}, "products": {"distances_Å": {"M–X": 2.82, "M–Y": 2.09, "Y–H": 5.28, "X–H": 1.06}, "Bader_charges": {"M": 2.39, "X": -1.25, "Y": -0.76, "H": 0.64}, "Y's_neighbours_Å": "Te 2.09", "other_bonds_changed": {"made": {"O–Te": 1}}, "gap_at_Γ_eV": {"r²SCAN+rVV10": 3.04, "PBE0-D3(BJ)": 4.64}}, "atoms_about_M_in_the_products_Å": "Te(M) 0.00 0.00 0.00; O 0.21 -1.60 -0.92; O -1.11 -0.67 1.37; O 1.43 -0.61 1.34; F(Y) -1.86 0.37 -0.87; O(X) 2.12 1.86 -0.12; O 1.24 1.55 -2.61; Te 3.15 0.09 1.67; O -2.11 -1.98 -2.38; H(H) 2.84 2.43 0.39; Te 2.62 2.67 -1.84; Te -2.98 1.34 -2.83; O 1.66 4.17 -1.34; O 5.03 0.92 -0.67; O 3.91 3.35 0.41; O 2.64 3.84 2.80", "rates": {"25 °C": {"free_energy_of_reaction_eV": 0.07}, "400 °C": {"free_energy_of_reaction_eV": 0.63}, "900 °C": {"free_energy_of_reaction_eV": 1.36}}}}, {"cell": 2, "atoms_M_and_X": [86, 15], "chosen_for": "a low top and low products", "outcome": "By DFT, the molecule splits at another bond first, so only these products are given, as DFT relaxed them from the potential's. M and X stay bonded in the products.", "over_the_free_gas_and_the_bare_film_eV": {"products": {"r²SCAN+rVV10": -1.18, "r²SCAN": -1.01, "rev-vdW-DF2": -0.95, "PBE0-D3(BJ)": -1.1}}, "r²SCAN+rVV10": {"zero-point_energies_to_add_eV": {"products": 0.09}, "bare_film": {"M's_neighbours_Å": "O 1.84, O 1.93, O 2.00", "X's_neighbours_Å": "Te 1.84", "distances_Å": {"M–X": 1.84}, "Bader_charges": {"M": 2.31, "X": -1.15}, "gap_at_Γ_eV": {"r²SCAN+rVV10": 3.04, "PBE0-D3(BJ)": 4.68}}, "products": {"distances_Å": {"M–X": 2.04, "M–Y": 2.1, "Y–H": 3.53, "X–H": 0.97}, "Bader_charges": {"M": 2.47, "X": -1.22, "Y": -0.74, "H": 0.6}, "Y's_neighbours_Å": "Te 2.10", "gap_at_Γ_eV": {"r²SCAN+rVV10": 2.98, "PBE0-D3(BJ)": 4.6}}, "atoms_about_M_in_the_products_Å": "Te(M) 0.00 0.00 0.00; O 1.39 0.69 1.21; O -1.24 0.96 1.24; O(X) 0.36 1.80 -0.87; F(Y) 1.68 -0.51 -1.16; O 0.31 -1.60 1.45; H(H) -0.01 2.45 -0.24; O -2.49 -0.58 -1.44; O 0.55 -3.23 -0.57; O -0.37 -1.99 -2.70; Te 3.70 0.75 -0.71; O 3.07 1.56 -2.40; O -2.12 3.59 1.05; O 4.59 -0.48 -1.78", "rates": {"25 °C": {"free_energy_of_reaction_eV": -0.69}, "400 °C": {"free_energy_of_reaction_eV": -0.14}, "900 °C": {"free_energy_of_reaction_eV": 0.56}}}}, {"cell": 2, "atoms_M_and_X": [92, 37], "chosen_for": "a low top", "outcome": "By DFT, the molecule splits at another bond first, so only these products are given, as DFT relaxed them from the potential's.", "over_the_free_gas_and_the_bare_film_eV": {"products": {"r²SCAN+rVV10": -0.79, "r²SCAN": -0.61, "rev-vdW-DF2": -0.68, "PBE0-D3(BJ)": -0.72}}, "r²SCAN+rVV10": {"zero-point_energies_to_add_eV": {"products": 0.1}, "bare_film": {"M's_neighbours_Å": "O 1.87, O 1.95, O 2.13, O 2.16", "X's_neighbours_Å": "Te 1.90, Te 2.13", "angles_at_X_from_M_degrees": [112], "distances_Å": {"M–X": 2.13}, "Bader_charges": {"M": 2.31, "X": -1.16}, "gap_at_Γ_eV": {"r²SCAN+rVV10": 3.04, "PBE0-D3(BJ)": 4.68}}, "products": {"distances_Å": {"M–X": 3.24, "M–Y": 2.19, "Y–H": 1.69, "X–H": 0.99}, "Bader_charges": {"M": 2.3, "X": -1.22, "Y": -0.78, "H": 0.66}, "Y's_neighbours_Å": "Te 2.19", "gap_at_Γ_eV": {"r²SCAN+rVV10": 2.99, "PBE0-D3(BJ)": 4.64}}, "atoms_about_M_in_the_products_Å": "Te(M) 0.00 0.00 0.00; O 1.34 1.19 -0.32; O -0.34 0.38 1.85; O -1.27 1.52 -0.44; F(Y) 1.62 -1.34 0.61; H(H) 0.66 -2.73 0.61; O(X) -0.10 -3.23 0.23; O -2.48 -2.20 1.70; O 0.16 -2.72 2.74; Te -1.39 -3.67 1.63; Te 3.54 -1.44 2.37; O -2.33 -4.28 -0.11; O 2.40 -4.94 0.41; Te 1.02 -5.88 -0.49", "rates": {"25 °C": {"free_energy_of_reaction_eV": -0.29}, "400 °C": {"free_energy_of_reaction_eV": 0.26}, "900 °C": {"free_energy_of_reaction_eV": 0.96}}}}, {"cell": 2, "atoms_M_and_X": [97, 53], "chosen_for": "being typical", "outcome": "By the potential, the molecule splits at another bond first, so only these products are given, as DFT relaxed them from the potential's. M and X stay bonded in the products.", "over_the_free_gas_and_the_bare_film_eV": {"products": {"r²SCAN+rVV10": -0.18, "r²SCAN": 0.0, "rev-vdW-DF2": -0.06, "PBE0-D3(BJ)": -0.11}}, "r²SCAN+rVV10": {"zero-point_energies_to_add_eV": {"products": 0.09}, "bare_film": {"M's_neighbours_Å": "O 1.89, O 1.90, O 2.12, O 2.13", "X's_neighbours_Å": "Te 1.87, Te 2.13", "angles_at_X_from_M_degrees": [132], "distances_Å": {"M–X": 2.13}, "Bader_charges": {"M": 2.35, "X": -1.17}, "gap_at_Γ_eV": {"r²SCAN+rVV10": 3.04, "PBE0-D3(BJ)": 4.68}}, "products": {"distances_Å": {"M–X": 2.6, "M–Y": 2.16, "Y–H": 4.25, "X–H": 1.02}, "Bader_charges": {"M": 2.41, "X": -1.22, "Y": -0.75, "H": 0.66}, "Y's_neighbours_Å": "Te 2.16, Te 2.28", "other_bonds_changed": {"made": {"Te–F(Y)": 1}}, "gap_at_Γ_eV": {"r²SCAN+rVV10": 2.95, "PBE0-D3(BJ)": 4.59}}, "atoms_about_M_in_the_products_Å": "Te(M) 0.00 0.00 0.00; O -1.22 0.29 1.40; O 1.31 -0.52 1.37; O 0.68 1.88 0.03; F(Y) -0.62 -2.06 0.25; O(X) -1.95 1.19 -1.23; O 1.68 -2.16 -0.90; H(H) -1.43 1.40 -2.08; Te -1.24 -1.27 2.95; Te 0.79 -3.73 -0.41; O -3.88 -0.45 -0.47; O -0.98 1.76 -3.46; O 1.65 -3.29 1.60; O -2.99 -2.89 0.45; Te -3.76 1.08 -1.88; O -4.57 2.09 -0.53; O -3.30 2.99 -2.67; Te -2.16 3.43 -4.11", "rates": {"25 °C": {"free_energy_of_reaction_eV": 0.32}, "400 °C": {"free_energy_of_reaction_eV": 0.9}, "900 °C": {"free_energy_of_reaction_eV": 1.64}}}}, {"cell": 2, "atoms_M_and_X": [100, 58], "chosen_for": "being typical", "outcome": "By the potential, the molecule splits at another bond first, so only these products are given, as DFT relaxed them from the potential's. M and X stay bonded in the products.", "over_the_free_gas_and_the_bare_film_eV": {"products": {"r²SCAN+rVV10": -0.25, "r²SCAN": -0.07, "rev-vdW-DF2": -0.29, "PBE0-D3(BJ)": -0.22}}, "r²SCAN+rVV10": {"zero-point_energies_to_add_eV": {"products": 0.09}, "bare_film": {"M's_neighbours_Å": "O 1.88, O 1.91, O 1.93", "X's_neighbours_Å": "Te 1.91, Te 2.11", "angles_at_X_from_M_degrees": [131], "distances_Å": {"M–X": 1.91}, "Bader_charges": {"M": 2.27, "X": -1.2}, "gap_at_Γ_eV": {"r²SCAN+rVV10": 3.04, "PBE0-D3(BJ)": 4.68}}, "products": {"distances_Å": {"M–X": 2.04, "M–Y": 2.16, "Y–H": 2.58, "X–H": 0.99}, "Bader_charges": {"M": 2.4, "X": -1.25, "Y": -0.78, "H": 0.64}, "Y's_neighbours_Å": "Te 2.16", "gap_at_Γ_eV": {"r²SCAN+rVV10": 3.02, "PBE0-D3(BJ)": 4.67}}, "atoms_about_M_in_the_products_Å": "Te(M) 0.00 0.00 0.00; O 1.27 -0.48 -1.31; O 0.53 -1.69 0.91; O(X) 1.35 1.07 1.08; F(Y) 0.06 1.71 -1.32; O -1.47 -1.00 -1.47; H(H) 0.97 1.99 1.07; O -2.13 -0.91 1.73; Te 0.58 -0.46 -3.27; O -0.52 3.26 1.08; Te -2.69 1.88 -1.48; Te 3.78 1.14 0.91; O 3.36 2.76 0.11; Te 2.05 3.62 -1.43; O 3.57 1.70 2.72", "rates": {"25 °C": {"free_energy_of_reaction_eV": 0.24}, "400 °C": {"free_energy_of_reaction_eV": 0.78}, "900 °C": {"free_energy_of_reaction_eV": 1.46}}}}], "run_times": ["a relaxation of the film alone, in VASP, with no result: 1,898 s on 16 vCPUs (AMD EPYC).", "r²SCAN+rVV10 relaxation of the film alone, in VASP, 2 runs (102 atoms): 728 to 1,077 s each on 16 vCPUs (AMD EPYC).", "a search for the reaction's paths with the learned potential PET-MAD and D3(BJ), 2 runs (104 atoms): 7,544 to 8,103 s each on 8 vCPUs (AMD EPYC).", "r²SCAN+rVV10 search for the saddle and its two sides, in VASP, with the learned potential PET-MAD choosing the steps, 4 runs (104 atoms): 769 to 10,614 s each on 16 vCPUs (AMD EPYC).", "r²SCAN+rVV10 relaxation of the products, in VASP, with the learned potential PET-MAD choosing the steps, 7 runs (104 atoms): 390 to 1,058 s each on 16 vCPUs (AMD EPYC, Intel Xeon).", "single points in r²SCAN+rVV10, then rev-vdW-DF2, then r²SCAN, then PBE0-D3(BJ), in VASP, 12 runs (2 to 104 atoms): 238 to 4,443 s each on 16 vCPUs (AMD EPYC, Intel Xeon).", "r²SCAN+rVV10 vibrations of the reacting atoms, by finite differences, in VASP, 16 runs (102 to 104 atoms): 875 to 4,248 s each on 16 vCPUs (AMD EPYC, Intel Xeon).", "r²SCAN+rVV10 single points with no spin, opposed spins and as a triplet, in VASP, 8 runs (104 atoms): 1,126 to 3,451 s each on 16 vCPUs (AMD EPYC, Intel Xeon).", "r²SCAN+rVV10 relaxation of the film once the gas is taken out, in VASP, with the learned potential PET-MAD choosing the steps, 7 runs (102 atoms): 525 to 1,557 s each on 16 vCPUs (AMD EPYC, Intel Xeon).", "r²SCAN+rVV10 relaxation and vibrations of the free gas, in VASP (2 atoms): 341 s on 16 vCPUs (Intel Xeon)."]}